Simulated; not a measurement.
{"formula": "In(SeH)Se", "space_group": "Pc", "property": "Bader charges", "method": {"name": "r²SCAN+rVV10, with Bader's analysis of the density", "program": "our DFT code", "known_error": "In our tests on over 100 crystals, our DFT code's and VASP's mean charges of an element differed by 0.01 e in the median, and by about 0.3 e at most, in perchlorates, where our DFT code's match a calculation with all the electrons."}, "notes": ["Sites are numbered by element in the order of the structure's list, and are given only where an element's atoms differ by 0.05 e or more.", "A Bader charge is not an oxidation state: in a salt it's usually smaller, and in an alloy it also counts how the atoms share the space.", "Our own script averages the atoms' charges, and gives any maximum of the density on a bond between two like atoms of a non-metal or metalloid to those atoms."], "caution": "The crystal's structure or ground state is in some doubt; see the notes after the results.", "structure": {"cell": {"a": 6.872, "b": 4.063, "c": 6.962, "beta": 90.98}, "sites": [["In", "2a", 0, 0.2402, 0], ["H", "2a", 0.3683, 0.437, 0.1829], ["Se", "2a", 0.3665, 0.2017, 0.0201], ["Se", "2a", 0.8222, 0.2582, 0.3319]], "relaxed_in": "r²SCAN+rVV10", "starting_structure": "a calculated one from the Open Quantum Materials Database"}, "values": {"mean_charges_e": {"In": 1.1, "H": -0.05, "Se": -0.53}, "charges_of_unlike_sites_e": {"Se1": -0.31, "Se2": -0.75}, "mean_basin_volumes_Å3": {"In": 20.8, "H": 7.1, "Se": 34.6}}, "ground_state": {"method": "r²SCAN+rVV10", "program": "our DFT code", "energy_above_hull_meV_per_atom": 4, "magnetic_order": "none"}, "notes_on_the_results": {"notes": ["The remaining notes are on the crystal's structure and ground state.", "At its size, the gap in r²SCAN+rVV10 is typically 20 to 40% too narrow, by our tests, and can be under half the real one."]}, "run_times": {"this_property": ["Our DFT code, r²SCAN+rVV10 single point with Bader charges (8 atoms, 192 k-points): 42 s on 4 vCPUs (Intel Xeon)."]}}